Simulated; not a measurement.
{"subject": "Diffusion of one Sn adatom at a B step (with a triangular microfacet) of Cu(111)", "series": ["Adatoms at a B step (with a triangular microfacet) of Cu(111), in which the adatom changes", "Sn adatoms at a B step (with a triangular microfacet) of metals' close-packed faces, in which the substrate's metal changes"], "substrate": "The cell has Cu₉₆ and one adatom, in 10.07 × 11.81 Å at 90°, and is 24.2 Å high. It was cut from the fcc crystal (a = 3.561 Å in r²SCAN+rVV10), with close-packed rows along x, and its lowest 48 atoms are held. The slab is the vicinal (3 3 2) face, whose straight steps have no kinks and lie only five or six rows apart. The clean slab was relaxed in each semilocal method, also from one random shake, which found nothing lower by over 0.02 eV. No other reconstruction was tried, whatever the real face does.", "method": {"r²SCAN+rVV10": "Plane-wave PAW in the DFT code, with a cutoff of 450 eV (the middle of a smooth one), 3 × 3 k-points centred on Γ, Gaussian smearing of 0.15 eV extrapolated to zero, and a dipole correction. Sites and saddles were run without spin, unless a test of each found a lower magnetic state. Each site and saddle is converged to 0.03 eV/Å on DFT's own forces, and each saddle's DFT curvature along its path is negative or nearly zero, unless a doubt says otherwise. Forces had an SCF tolerance of 1e-6 eV an atom, which is looser than the default. Each energy had the default, and the program's search for lower electronic states.", "PBEsol": "Converged in the same way at its own lattice constant (+0.1%), with a cutoff of 420 eV. Its points began at r²SCAN+rVV10's, and it had no search of its own for other sites or paths.", "RPBE": "Converged in the same way at its own lattice constant (+3.2%), with a cutoff of 420 eV. Its points began at r²SCAN+rVV10's, and it had no search of its own for other sites or paths.", "search": "The learned potential PET-MAD-S v1.6.0 and then PET-OMAD-S v1.0.0, corrected to this case's 40 r²SCAN+rVV10 points, proposed the structures. From 17 unlike places it found 5 sites and traced 4 paths between sites, and 1 exchange with one surface atom, of which DFT followed the lowest if it came within about 0.6 eV of the hops. Every energy here is DFT's, but which sites a saddle joins, and the stability of each point in other directions, rest on that corrected potential.", "left_out": "The energies have no zero-point or thermal part, and no spin–orbit coupling. The cell is neutral, and the surface has no defects but those named."}, "known_errors": ["Against 5 measured barriers along steps, r²SCAN+rVV10's median error is 35% (0.27 eV), and against 10 measured Ehrlich–Schwoebel barriers it is 0.15 eV (120% of their mean size), with 0.68 eV the worst. PBEsol's are 39% and 136%, and RPBE's 30% and 98%. Always guessing the median measured value would err by 18% and 0.05 eV (44%), so both miss our marks. It was noticed afterwards that one measured descent probably counts from a trap at the step's brink. Counted so, r²SCAN+rVV10's median error falls to 0.10 eV (85%), which still misses. Real steps have kinks, at which descent can be easier. On flat faces, mostly of metals, r²SCAN+rVV10's barriers have a median error of 26% against 87 measurements, which misses our mark of 20%.", "Against 26 measured adsorption energies of metal atoms, nearly all on metals, r²SCAN+rVV10's median error is 26% (0.53 eV; always guessing the measured median gives 15%), and it binds too strongly in 21. That misses our mark of 10%.", "A harder search from other starts, begun on another potential, was made for 7 random cases of this sort (1 slower one had not ended, and may do worse). It changed none of 27 barriers by over 0.03 eV, and 1 more had a value in only one of the searches. Rearranged structures are only met by chance, and it met one over 0.1 eV below the usual search's lowest in none of those cases.", "In 4 random cases at steps, one more layer with a finer k-mesh and more vacuum changed barriers by a mean of 0.02 eV (4% of their mean size) and at most 0.05 eV, and adsorption energies by a mean of 0.01 eV (1% or less of their mean size) and at most 0.01 eV. It changed one case's Ehrlich–Schwoebel barriers by more, from +0.09 to -0.06 eV by a hop, and from -0.07 to -0.16 by exchange. Wider terraces weren't tried. "], "meanings": "An adsorption energy is from the clean slab and the free atom, and is negative where the atom binds. The terrace's hop runs along the step, between the first and second rows behind the edge's own. A barrier for descending counts from the lowest site at the brink, or from the terrace's if the brink has none. An Ehrlich–Schwoebel barrier is the descent's saddle less that of the terrace's hop. In an exchange the adatom takes the place of an atom of the edge, and pushes it out to the step's foot. Exchange on the terrace and along the foot isn't covered, though on some (100) faces it is the terrace's easier move.", "energies_eV": {"barrier for hopping on the terrace": {"r²SCAN+rVV10": 0.043, "PBEsol": 0.044, "RPBE": 0.037}, "barrier for hopping along the step's foot": {"r²SCAN+rVV10": 0.298, "PBEsol": 0.293, "RPBE": 0.25}, "barrier for descending by a hop": {"r²SCAN+rVV10": 0.559, "PBEsol": 0.563, "RPBE": 0.492}, "Ehrlich–Schwoebel barrier, by a hop": {"r²SCAN+rVV10": 0.51, "PBEsol": 0.508, "RPBE": 0.439}, "barrier for descending by exchange": {"r²SCAN+rVV10": 0.094, "PBEsol": 0.097, "RPBE": 0.077}, "Ehrlich–Schwoebel barrier, by exchange": {"r²SCAN+rVV10": 0.046, "PBEsol": 0.041, "RPBE": 0.024}, "energy at the step's foot, from the terrace": {"r²SCAN+rVV10": -0.739, "PBEsol": -0.733, "RPBE": -0.564}, "adsorption energy at the step's foot": {"r²SCAN+rVV10": -4.403, "PBEsol": -4.513, "RPBE": -3.46}}, "agreement_between_methods": ["The barrier for hopping along the step's foot spans 0.048 eV among these 3 methods, or 17% of their mean size.", "The adsorption energy at the step's foot spans 1.053 eV among these 3 methods, or 26% of their mean size.", "Of descent by a hop and descent by exchange, descent by exchange is lower in r²SCAN+rVV10, PBEsol and RPBE.", "They agree on the sign of each energy that more than one of them gives."], "rates_per_second": {"about": "At 25, 100, 250 and 400 °C, for crossing one copy of that saddle from the site that its barrier counts from, by transition-state theory with no tunnelling or recrossing. Every method takes r²SCAN+rVV10's prefactors, which treat the adatom alone, on a held slab, as a quantum harmonic oscillator. The prefactors haven't been checked against measurements, and an error of 0.1 eV in a barrier changes a rate 49-fold at 25 °C and 5.6-fold at 400 °C.", "hopping on the terrace": {"prefactor": "1.1e12, 1.1e12, 1.1e12, 1.1e12 (from vibrations of 1.4, 1.7 and 4.2 THz at the site, and 2.1 and 4.2 THz across the saddle)", "note": "The barrier is under 3 kT from 25 °C in r²SCAN+rVV10, PBEsol and RPBE. The motion is then no longer by separate hops, and the rate is only a scale.", "r²SCAN+rVV10": "2.1e11, 3.0e11, 4.4e11, 5.4e11", "PBEsol": "2.0e11, 2.9e11, 4.3e11, 5.3e11", "RPBE": "2.7e11, 3.6e11, 5.0e11, 6.0e11", "fastest_over_slowest": "1.3, 1.2, 1.2, 1.1"}, "hopping along the step's foot": {"prefactor": "1.7e12, 1.7e12, 1.7e12, 1.7e12 (from vibrations of 1.9, 3.1 and 3.5 THz at the site, and 3.4 and 3.7 THz across the saddle)", "r²SCAN+rVV10": "1.6e7, 1.6e8, 2.3e9, 9.9e9", "PBEsol": "1.9e7, 1.9e8, 2.5e9, 1.1e10", "RPBE": "1.0e8, 7.1e8, 6.6e9, 2.3e10", "fastest_over_slowest": "6.5, 4.4, 2.9, 2.3"}, "descending by a hop": {"prefactor": "1.1e12, 1.1e12, 1.1e12, 1.1e12 (from vibrations of 1.6, 1.6 and 4.2 THz at the site, and 2.3 and 4.3 THz across the saddle)", "r²SCAN+rVV10": "3.8e2, 3.0e4, 4.4e6, 7.0e7", "PBEsol": "3.3e2, 2.7e4, 4.1e6, 6.6e7", "RPBE": "5.2e3, 2.4e5, 2.0e7, 2.2e8", "fastest_over_slowest": "16, 9.1, 4.8, 3.4"}, "descending by exchange": {"prefactor": "1.1e12, 1.1e12, 1.1e12, 1.1e12 (assumed to be that for hopping on the terrace, so these rates may be tenfold off or more)", "note": "The barrier is under 3 kT from 25 °C in RPBE, and from 100 °C in r²SCAN+rVV10, and from 250 °C in PBEsol. The motion is then no longer by separate hops, and the rate is only a scale.", "r²SCAN+rVV10": "2.9e10, 6.1e10, 1.4e11, 2.2e11", "PBEsol": "2.6e10, 5.5e10, 1.3e11, 2.1e11", "RPBE": "5.7e10, 1.0e11, 2.1e11, 3.0e11", "fastest_over_slowest": "2.2, 1.9, 1.6, 1.4"}}, "sites_and_saddles_in_r²SCAN+rVV10": {"terrace site": {"nearest_neighbours_A": "2 Cu at 2.56, 1 Cu at 2.61", "distance_beyond_the_edge's_row_A": -2.74, "height_over_the_edge's_row_A": 2.15, "most_displaced_atom_of_the_slab": "Cu, by 0.06 Å", "adatom's_Bader_charge_e": 0.36, "adatom's_Hirshfeld_moment_muB": 0.0, "change_in_the_work_function_eV": -0.11, "atoms_around_the_adatom_A": "Sn 0.00 0.00 0.00; Cu 1.31 0.99 -1.96; Cu -1.32 0.98 -1.96; Cu -0.01 -1.20 -2.32; Cu -0.01 3.03 -1.61; Cu 2.50 -1.17 -2.28; Cu -2.52 -1.17 -2.28"}, "saddle on the terrace": {"energy_over_the_terrace_site_eV": 0.043, "nearest_neighbours_A": "2 Cu at 2.52, 1 Cu at 2.85, 1 Cu at 3.00", "distance_beyond_the_edge's_row_A": -3.26, "height_over_the_edge's_row_A": 2.15, "most_displaced_atom_of_the_slab": "Cu, by 0.10 Å", "adatom's_Bader_charge_e": 0.36, "adatom's_Hirshfeld_moment_muB": 0.0, "change_in_the_work_function_eV": -0.11, "adatom's_rough_share_of_the_motion_along_the_path": 0.97, "atoms_around_the_adatom_A": "Sn 0.00 0.00 0.00; Cu -0.77 -0.71 -2.29; Cu 0.58 1.56 -1.89; Cu 1.77 -0.65 -2.14; Cu -1.94 1.44 -1.77; Cu 0.53 -2.80 -2.57; Cu 3.07 1.48 -1.83; Cu -0.72 3.60 -1.54; Cu -3.25 -0.66 -2.21; Cu 0.53 0.44 -4.11"}, "site at the brink": {"energy_over_the_terrace_site_eV": -0.006, "nearest_neighbours_A": "2 Cu at 2.56, 1 Cu at 2.58", "distance_beyond_the_edge's_row_A": -1.39, "height_over_the_edge's_row_A": 2.13, "most_displaced_atom_of_the_slab": "Cu, by 0.06 Å", "adatom's_Bader_charge_e": 0.34, "adatom's_Hirshfeld_moment_muB": 0.0, "change_in_the_work_function_eV": -0.09, "atoms_around_the_adatom_A": "Sn 0.00 0.00 0.00; Cu -1.29 -0.40 -2.17; Cu 1.32 -0.40 -2.16; Cu 0.02 1.79 -1.86; Cu 0.01 -2.50 -2.49; Cu -2.48 1.72 -1.82; Cu 2.52 1.72 -1.83; Cu 0.01 0.75 -4.06"}, "saddle of the descent by a hop": {"energy_over_the_terrace_site_eV": 0.553, "nearest_neighbours_A": "2 Cu at 2.47", "distance_beyond_the_edge's_row_A": 0.95, "height_over_the_edge's_row_A": 1.83, "most_displaced_atom_of_the_slab": "Cu, by 0.08 Å", "adatom's_Bader_charge_e": 0.37, "adatom's_Hirshfeld_moment_muB": 0.0, "change_in_the_work_function_eV": -0.13, "adatom's_rough_share_of_the_motion_along_the_path": 0.97, "atoms_around_the_adatom_A": "Sn 0.00 0.00 0.00; Cu -1.33 -0.62 -1.99; Cu 1.33 -0.62 -1.99; Cu 0.00 -2.71 -2.24; Cu 0.00 0.57 -3.71; Cu -3.78 -0.61 -1.95; Cu 3.78 -0.61 -1.95"}, "saddle of the descent by exchange": {"energy_over_the_terrace_site_eV": 0.089, "nearest_neighbours_A": "1 Cu at 2.49, 1 Cu at 2.54, 1 Cu at 2.61", "distance_beyond_the_edge's_row_A": -0.88, "height_over_the_edge's_row_A": 1.89, "most_displaced_atom_of_the_slab": "Cu, by 0.62 Å", "adatom's_Bader_charge_e": 0.28, "adatom's_Hirshfeld_moment_muB": 0.0, "change_in_the_work_function_eV": -0.06, "adatom's_rough_share_of_the_motion_along_the_path": 0.21, "atoms_around_the_adatom_A": "Sn 0.00 0.00 0.00; Cu -0.18 1.82 -1.69; Cu 1.15 -1.00 -2.04; Cu -1.41 -0.94 -1.99; Cu 2.26 1.17 -1.66; Cu -2.60 1.20 -1.68; Cu -0.15 0.24 -3.84; Cu -0.15 -3.07 -2.38"}, "site at the step's foot": {"energy_over_the_terrace_site_eV": -0.739, "nearest_neighbours_A": "2 Cu at 2.64, 2 Cu at 2.65, 1 Cu at 2.71", "distance_beyond_the_edge's_row_A": 2.32, "height_over_the_edge's_row_A": 0.24, "most_displaced_atom_of_the_slab": "Cu, by 0.10 Å", "adatom's_Bader_charge_e": 0.28, "adatom's_Hirshfeld_moment_muB": 0.0, "change_in_the_work_function_eV": -0.01, "atoms_around_the_adatom_A": "Sn 0.00 0.00 0.00; Cu 1.27 1.09 -2.03; Cu -1.29 1.09 -2.03; Cu 1.26 -2.25 -0.60; Cu -1.27 -2.25 -0.60; Cu -0.01 -1.10 -2.47; Cu -0.01 3.19 -1.65; Cu 2.51 -1.05 -2.37; Cu -2.52 -1.05 -2.38"}, "saddle along the step's foot": {"energy_over_the_terrace_site_eV": -0.441, "nearest_neighbours_A": "1 Cu at 2.48, 1 Cu at 2.49, 2 Cu at 2.93", "distance_beyond_the_edge's_row_A": 2.33, "height_over_the_edge's_row_A": 0.29, "most_displaced_atom_of_the_slab": "Cu, by 0.18 Å", "adatom's_Bader_charge_e": 0.34, "adatom's_Hirshfeld_moment_muB": 0.0, "change_in_the_work_function_eV": -0.03, "adatom's_rough_share_of_the_motion_along_the_path": 0.95, "atoms_around_the_adatom_A": "Sn 0.00 0.00 0.00; Cu 0.00 1.17 -2.19; Cu 0.00 -2.41 -0.62; Cu -1.25 -1.06 -2.42; Cu 1.25 -1.06 -2.42; Cu -2.50 1.06 -2.05; Cu 2.51 1.06 -2.05; Cu -2.49 -2.24 -0.66; Cu 2.49 -2.24 -0.65; Cu -1.27 3.20 -1.72; Cu 1.27 3.20 -1.72"}}, "clean_surface": {"work_function_eV": {"r²SCAN+rVV10": 4.74, "PBEsol": 4.77, "RPBE": 4.43}}, "free_atom": {"moment_muB": {"r²SCAN+rVV10": 2.0, "PBEsol": 2.0, "RPBE": 2.0}, "has_fractional_occupations_in": ["PBEsol"]}, "run_times": ["r²SCAN+rVV10 relaxation of a bulk metal in the DFT code (1 atoms): 8 s on 8 vCPUs (AMD EPYC).", "r²SCAN+rVV10 relaxation of a clean slab (96 atoms): 491 s on 16 vCPUs (AMD EPYC).", "search for sites and paths on the learned potential PET-MAD-S v1.6.0 (97 atoms): 344 s on 8 vCPUs (AMD EPYC).", "r²SCAN+rVV10 single points that steer the search in the DFT code, 4 runs (97 atoms): 81 to 438 s each on 16 vCPUs (AMD EPYC, AMD EPYC 9755, Intel Xeon 6975P-C).", "search for sites and paths on the learned potential PET-OMAD-S v1.0.0, corrected to the DFT points so far, 2 runs (97 atoms): 329 to 385 s each on 8 vCPUs (AMD EPYC).", "r²SCAN+rVV10 points that settle a minimum, and its search for lower states, in the DFT code, 3 runs (97 atoms): 697 to 838 s each on 16 vCPUs (AMD EPYC, Intel Xeon).", "r²SCAN+rVV10 points that settle a saddle, and its search for lower states, in the DFT code, 4 runs (97 atoms): 782 to 2,054 s each on 16 vCPUs (AMD EPYC, Intel Xeon).", "r²SCAN+rVV10 single point of a clean slab, with the search for lower states, in the DFT code (96 atoms): 538 s on 16 vCPUs (AMD EPYC).", "r²SCAN+rVV10 states of a free atom in the DFT code (1 atoms): 148 s on 8 vCPUs (AMD EPYC).", "r²SCAN+rVV10 single points for the adatom's vibrations in the DFT code, 6 runs (97 atoms): 346 to 520 s each on 16 vCPUs (AMD EPYC, AMD EPYC 9755, Intel Xeon, Intel Xeon 6975P-C).", "PBEsol relaxation of a bulk metal in the DFT code (1 atoms): 7 s on 8 vCPUs (AMD EPYC).", "PBEsol relaxation of a clean slab, 2 runs (96 atoms): 31 to 380 s each on 16 vCPUs (AMD EPYC).", "PBEsol single point of a clean slab, with the search for lower states, in the DFT code (96 atoms): 314 s on 16 vCPUs (AMD EPYC).", "PBEsol states of a free atom in the DFT code (1 atoms): 70 s on 8 vCPUs (AMD EPYC).", "PBEsol points that settle a minimum, and its search for lower states, in the DFT code, 3 runs (97 atoms): 446 to 1,738 s each on 16 vCPUs (AMD EPYC, Intel Xeon).", "PBEsol points that settle a saddle, and its search for lower states, in the DFT code, 4 runs (97 atoms): 558 to 1,860 s each on 16 vCPUs (AMD EPYC, Intel Xeon).", "RPBE relaxation of a bulk metal in the DFT code (1 atoms): 6 s on 8 vCPUs (AMD EPYC).", "RPBE relaxation of a clean slab, 2 runs (96 atoms): 41 to 372 s each on 16 vCPUs (AMD EPYC).", "RPBE single point of a clean slab, with the search for lower states, in the DFT code (96 atoms): 398 s on 16 vCPUs (AMD EPYC).", "RPBE states of a free atom in the DFT code (1 atoms): 39 s on 8 vCPUs (AMD EPYC).", "RPBE points that settle a minimum, and its search for lower states, in the DFT code, 3 runs (97 atoms): 625 to 694 s each on 16 vCPUs (AMD EPYC, Intel Xeon).", "RPBE points that settle a saddle, and its search for lower states, in the DFT code, 4 runs (97 atoms): 409 to 1,798 s each on 16 vCPUs (AMD EPYC, Intel Xeon)."]}